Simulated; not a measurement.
{"formula": "La2Mg3Pt2Al", "space_group": "Cm", "property": "electric field gradients and quadrupole couplings", "method": {"name": "r²SCAN", "program": "dft", "known_error": "These runs use's own PAW data, which differ from the ground state's."}, "notes": ["The gradients are for atoms at rest. Vzz is the tensor's principal value of largest size. A coupling is the size of eQVzz/h, for the isotope's tabulated quadrupole moment Q (Stone, IAEA, INDC(NDS)-0833, 2021). A site's number counts its element's sites in the structure's order.", "Spin–orbit coupling is left out, which can move the gradients at and beside Pt. In our tests it moved some heavy elements' by next to nothing, and Bi's in Bi₂Se₃ by over half."], "caution": "Some of these results are doubtful; see the notes after them.", "structure": {"cell": {"a": 10.387, "b": 4.385, "c": 7.976, "beta": 90.7}, "sites": [["La", "2a", 0, 0, 0], ["La", "2a", 0.1193, 0, 0.5146], ["Mg", "2a", 0.401, 0, 0.3057], ["Mg", "2a", 0.4039, 0, 0.6967], ["Mg", "2a", 0.7156, 0, 0.1952], ["Pt", "2a", 0.2756, 0, 0.987], ["Pt", "2a", 0.8311, 0, 0.5143], ["Al", "2a", 0.7186, 0, 0.8099]], "relaxed_in": "r²SCAN", "starting_structure": "a calculated one from the Open Quantum Materials Database"}, "values": {"sites": {"La1": {"Vzz_1e21_V_per_m2": 9.43, "asymmetry": 0.38, "isotope": "139La", "quadrupole_coupling_size_MHz": 47.0, "highest_NQR_line_MHz": 9.92}, "La2": {"Vzz_1e21_V_per_m2": 9.96, "asymmetry": 0.01, "isotope": "139La", "quadrupole_coupling_size_MHz": 49.6, "highest_NQR_line_MHz": 10.6}, "Mg1": {"Vzz_1e21_V_per_m2": -0.9, "asymmetry": 0.69, "isotope": "25Mg", "quadrupole_coupling_size_MHz": 4.34, "highest_NQR_line_MHz": 1.21}, "Mg2": {"Vzz_1e21_V_per_m2": 0.97, "asymmetry": 0.7, "isotope": "25Mg", "quadrupole_coupling_size_MHz": 4.67, "highest_NQR_line_MHz": 1.3}, "Mg3": {"Vzz_1e21_V_per_m2": 0.72, "asymmetry": 0.98, "isotope": "25Mg", "quadrupole_coupling_size_MHz": 3.48, "highest_NQR_line_MHz": 0.925}, "Pt1": {"Vzz_1e21_V_per_m2": 45.2, "asymmetry": 0.01, "Vzz_axis": "towards a neighbouring La"}, "Pt2": {"Vzz_1e21_V_per_m2": 29.0, "asymmetry": 0.6, "Vzz_axis": "at 69° to its shortest bond (to Al)"}, "Al": {"Vzz_1e21_V_per_m2": 1.24, "asymmetry": 0.4, "isotope": "27Al", "quadrupole_coupling_size_MHz": 4.38, "highest_NQR_line_MHz": 1.28}}}, "ground_state": {"method": "r²SCAN", "program": "dft", "energy_above_hull_meV_per_atom": 9, "magnetic_order": "none"}, "notes_on_the_results": {"notes": ["By Löwdin's projections in the DFT code, Pt1's d orbitals hold 9.16 electrons, and dxy + dx²−y² − (dxz + dyz)/2 − dz² is +0.03, with z along the axis of Vzz; Pt2's d orbitals hold 9.21 electrons, and dxy + dx²−y² − (dxz + dyz)/2 − dz² is +0.05, with z along the axis of Vzz. These counts move charge from anions to cations, so they compare only between sites with like neighbours, and to about 0.03 electron. A positive imbalance makes Vzz more positive, but uneven p orbitals, which aren't counted, often outweigh it.", "The gradient at Pt1 and Pt2 is what is left of large parts that cancel.", "At La1, La2, Mg1, Mg2, Mg3 and Al, a coarser mesh of k-points may change the gradient by up to a quarter, or by 0.04 × 10²¹ V/m² where it is small.", "We haven't compared a gradient at Pt1 and Pt2 with measurement, so the known error doesn't cover it.", "Where the asymmetry is near 1, Vzz's sign and axis say little."]}, "run_times": {"this_property": ["r²SCAN single point with electric field gradients (8 atoms, 2,240 k-points): 45 s on 16 vCPUs (Intel Xeon).", "r²SCAN single point with electric field gradients on a coarser k-mesh as a check (8 atoms, 1,024 k-points): 77 s on 4 vCPUs (Intel Xeon).", "r²SCAN single point (8 atoms, 540 k-points): 22 s on 16 vCPUs (AMD EPYC).", "Together these used 23 vCPU-minutes."]}}